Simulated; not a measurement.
{"formula": "Sr4CmTi5O15", "space_group": "C2/m", "property": "relaxed structure and formation energy", "method": {"name": "r²SCAN+U (U = 1.4 eV on Ti)", "program": "dft", "known_error": "On oxides and halides with a U in our tests, it missed measured formation enthalpies by 0.03 eV per atom and volumes by 1% on average."}, "notes": ["DFT took every step of the relaxation. No distortion of lower symmetry was looked for, except any that an order of spins or orbitals brings, so the crystal may be unstable against one.", "The values with spin–orbit coupling rest on a further run, with no atom moved and the spins started along c. All the others leave it out. With Pa to Cm we haven't tested the coupling's effect on the formation energy against measurement, and it can differ much between functionals and between programs.", "The hull is built from a list of measured and predicted phases of these elements, in the same method. Most of those were relaxed by a learned potential and then loosely by DFT, which in a few left the potential's cell as it was.", "The energies of the metals with a U, and of O₂, F₂ and Cl₂, each have a shift that is fitted to measured formation enthalpies.", "The density takes Cm's mass number as 247.", "The states at the Fermi level are averaged over about 0.1 eV.", "A label such as Sr1 counts that element's sites, in the structure's order.", "Our list of phases has no other structure of this formula, so none was compared.", "Nearly all the compounds of Cm from which the hull is built are copies of like elements' compounds, so a missing competing phase is likelier than usual.", "Curium has no stable isotope, so this crystal is radioactive.", "r²SCAN+U can choose the wrong magnetic order, or give one to a crystal that really has none."], "caution": "Some of these results are doubtful; see the notes after them.", "values": {"formation_energy_eV_per_atom": -3.444, "energy_above_hull_meV_per_atom": 14, "band_gap_eV": 0.0, "states_at_fermi_level_per_eV_per_atom": 0.14, "unenhanced_sommerfeld_coefficient_mJ_per_K2_per_mol_of_atoms": 0.34, "density_g_per_cm3": 5.98, "volume_Å3_per_atom": 11.95, "magnetic_order": "ferromagnetic", "kind_of_order_is_decided_in_this_method": true, "net_moment_μB_per_formula_unit": 6.07, "formation_energy_with_spin_orbit_eV_per_atom": -3.439, "band_gap_with_spin_orbit_eV": 0.0, "states_at_fermi_level_with_spin_orbit_per_eV_per_atom": 0.15, "dimensions_of_bonding": 3, "is_polar": false, "nearest_neighbours_Å": {"Ti–O": 1.94, "Cm–O": 2.68, "Sr–O": 2.73}, "neighbours": {"Sr1 and Sr2": "12 O at 2.73 to 2.85 Å [SrO₁₂ cuboctahedron]", "Cm": "12 O at 2.68 to 2.77 Å [CmO₁₂ cuboctahedron]", "Ti1, Ti2 and Ti3": "6 O at 1.94 to 1.97 Å [TiO₆ octahedron]", "O1": "2 Ti at 1.95 Å (180° apart), 2 Cm at 2.77 Å and 2 Sr at 2.77 Å", "O2 and O4": "2 Ti at 1.95 to 1.96 Å (178 to 180° apart) and 4 Sr at 2.73 to 2.80 Å", "O3, O5 and O6": "2 Ti at 1.94 to 1.97 Å (175 to 179° apart), 1 Cm at 2.68 to 2.75 Å and 3 Sr at 2.73 to 2.85 Å"}, "shortest_distances_of_other_pairs_Å": {"Sr–Ti": 3.37, "Cm–Ti": 3.39, "Ti–Ti": 3.9, "Sr–Cm": 3.9, "Sr–Sr": 3.9}, "lowest_mixture_of_other_formulas": [{"formula": "SrTiO3", "space_group": "I4/mcm", "share_of_atoms": 0.8, "formation_energy_eV_per_atom": -3.459, "structure_is_from": "the Materials Project"}, {"formula": "CmTiO3", "space_group": "Pnma", "share_of_atoms": 0.2, "formation_energy_eV_per_atom": -3.459, "structure_is_by_analogy": true}], "energy_above_that_mixture_meV_per_atom": 14}, "structure": {"cell": {"a": 16.578, "b": 5.532, "c": 6.77, "beta": 105.74}, "sites": [["Sr", "4i", 0.1997, 0, 0.8002], ["Sr", "4i", 0.3995, 0, 0.6002], ["Cm", "2a", 0, 0, 0], ["Ti", "2c", 0, 0, 0.5], ["Ti", "4i", 0.2001, 0, 0.3017], ["Ti", "4i", 0.3999, 0, 0.0991], ["O", "2b", 0, 0.5, 0], ["O", "4f", 0.25, 0.25, 0.5], ["O", "4i", 0.0991, 0, 0.3988], ["O", "4i", 0.2988, 0, 0.1939], ["O", "8j", 0.0483, 0.2463, 0.706], ["O", "8j", 0.1451, 0.2453, 0.1]], "relaxed_in": "r²SCAN+U (U = 1.4 eV on Ti)", "before_relaxation": {"source": "a guess, made by putting other elements into another crystal's structure, with its cell estimated from like compounds, by learned potentials and a fit to DFT's volumes", "space_group": "C2/m", "cell": {"a": 16.566, "b": 5.531, "c": 6.767, "beta": 105.73}, "sites": [["Sr", "4i", 0.1988, 0, 0.8004], ["Sr", "4i", 0.3998, 0, 0.6015], ["Cm", "2a", 0, 0, 0], ["Ti", "2c", 0, 0, 0.5], ["Ti", "4i", 0.2, 0, 0.3025], ["Ti", "4i", 0.4002, 0, 0.0984], ["O", "2b", 0, 0.5, 0], ["O", "4f", 0.25, 0.25, 0.5], ["O", "4i", 0.1, 0, 0.4032], ["O", "4i", 0.2987, 0, 0.1924], ["O", "8j", 0.0472, 0.2454, 0.7079], ["O", "8j", 0.1435, 0.2435, 0.1002]]}}, "notes_on_the_results": {"notes": ["Through its 12 O, Sr1 shares faces with 5 Sr, 1 Cm and 8 Ti, and corners with 9 Sr and 3 Cm. Through its 12 O, Sr2 shares faces with 4 Sr, 2 Cm and 8 Ti, and corners with 10 Sr and 2 Cm. Through its 12 O, Cm shares faces with 6 Sr and 8 Ti, and corners with 10 Sr and 2 Cm. Through their 6 O, Ti1 and Ti3 each share faces with 6 Sr and 2 Cm, and corners with 6 Ti (Ti–O–Ti 175 to 180°). Through its 6 O, Ti2 shares faces with 7 Sr and 1 Cm, and corners with 6 Ti (Ti–O–Ti 175 to 180°).", "The formation energy is relative to fcc Sr (ferromagnetic in r²SCAN, unlike the real metal; the moments lower that metal by about 8 meV per Sr atom), antiferromagnetic distorted double hcp Cm, Ti's fitted energy and O₂'s fitted energy.", "The relaxed crystal is itself among the listed phases, one built by analogy with a form of Sr₄LaTi₅O₁₅.", "Occupations of the d shells' natural orbitals, out of 1 for each spin, with U = 1.4 eV on Ti: Ti1, majority 0.28 × 2, 0.25, 0.22 × 2 and minority 0.28 × 2, 0.16 × 3; Ti2, majority 0.28 × 2, 0.25, 0.23, 0.22 and minority 0.28 × 2, 0.16 × 3; Ti3, majority 0.28 × 2, 0.24, 0.23, 0.22 and minority 0.28 × 2, 0.16 × 3.", "The electrons with a U may settle in several states, and this is the lowest that a search found in this cell.", "Its Fermi level lies about 0.4 eV above a gap of about 2.4 eV, with 1 electron between them for every 25 atoms. A functional without exact exchange, or a high symmetry, can spread out a carrier that the real crystal traps.", "The crystal comes out as a metal with its U, which suits insulators: a U favours moments, and an order of charges or orbitals that would open a gap can be missed."]}, "run_times": {"relaxation_and_ground_state": ["r²SCAN+U single point, 19 runs (spin-polarised): from 18 s (25 atoms, 72 k-points, light settings) to 3.5 min (25 atoms, 324 k-points) on 16 vCPUs, summing to 20 min.", "r²SCAN+U single point, 2 runs (50 atoms, 192 k-points, spin-polarised): 9.8 to 10 min each on 32 vCPUs (Intel Xeon).", "r²SCAN+U single point, 2 runs (25 atoms, 20 k-points, spin-polarised, light settings): 57 to 96 s each on 4 vCPUs (Intel Xeon).", "r²SCAN+U relaxation (25 atoms, 147 k-points, spin-polarised, 6 steps): 4.3 min on 16 vCPUs (Intel Xeon).", "r²SCAN+U search for the lowest filling of the orbitals (25 atoms, 9 k-points, spin-polarised, light settings): 28 s on 4 vCPUs (Intel Xeon).", "r²SCAN+U single point with band energies, 2 runs (25 atoms, 384 k-points, spin-polarised): 2.6 min (bands at 30 k-points) and 4.0 min (bands at 216 k-points) on 16 vCPUs (Intel Xeon).", "r²SCAN+U single point with density of states (25 atoms, 72 k-points, 576-point k-mesh for the density of states, spin-polarised): 79 s on 16 vCPUs (Intel Xeon).", "r²SCAN+U+SOC single point with density of states (25 atoms, 72 k-points, 576-point k-mesh for the density of states): 20 min on 16 vCPUs (Intel Xeon).", "Together these used 25 vCPU-hours."]}}